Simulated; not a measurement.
{"series": "the reactions of one O vacancy (at O174, a vacancy of O) in a stack of amorphous Al₂O₃ on SnO(001), by the reagent", "what_changes": "the reagent", "about": "These values are gathered from the members' own records, and the series may have further members that aren't given here. A pair of members is compared in the methods that have both. The methods disagree on it if two put it in opposite orders, each by more than any stated margin, and it's otherwise too close to tell if one is within that margin. Signs are counted likewise. A percentage is null where the mean size is within the margin. Agreement between methods doesn't show that they're right.", "quantities": [{"quantity": "the barrier from the start, in eV", "methods_and_checks": [{"for": ["H that leaves"], "about": "Plane-wave PAW DFT, with waves that fade out about a cutoff of 510 eV and end at 561, the one k-point (¼, ¼, ¼) and 0.01 eV of Gaussian smearing. A learned potential proposed each route, and r²SCAN and HSE06 each relaxed its ends and its elastic band, unless a member's note says otherwise. The other hybrids are single points on HSE06's path, and the other functionals on r²SCAN's. Each member has its own lowest route, so the partner atoms can differ, as well as what the series changes. A route has a start and an end. Each is this route's own local minimum, with the reactants or the products side by side, and their lowest form can lie well under it. In this stack r²SCAN has rVV10 and HSE06 has D3(BJ), and the others have no dispersion. Against 10 measured activation energies of H₂'s reaction with dangling bonds and of the H's loss, with zero-point terms, HSE06 was 0.35 eV off on average (16% of their size). That missed our marks, but beat predicting no change between like cases. The others' mean misses were: HISS 0.36 eV (17%), r²SCAN 0.39 eV (18%). At the Si and Ge of a channel, its barriers counted from H₂ in the gas were on average 0.33 eV too low (21%), and its energies to free an H atom 0.48 eV too high (18%). Some of the measured barriers count from H₂ dissolved in the oxide, which could move that first error by 0.1 eV (6%) either way. Those are all in Si, SiGe, SiC or SiO₂, and no other material's, passivant's or step's energy was checked."}, {"for": ["H₂"], "about": "Plane-wave PAW DFT, with waves that fade out about a cutoff of 510 eV and end at 561, the one k-point (¼, ¼, ¼) and 0.01 eV of Gaussian smearing. A learned potential proposed each route, and r²SCAN and HSE06 each relaxed its ends and its elastic band, unless a member's note says otherwise. The other hybrids are single points on HSE06's path, and the other functionals on r²SCAN's. Each member has its own lowest route, so the partner atoms can differ, as well as what the series changes. A route has a start and an end. Each is this route's own local minimum, with the reactants or the products side by side, and their lowest form can lie well under it. A site alone was relaxed once from the clean stack's structure, with no search for lower forms. In this stack r²SCAN has rVV10 and HSE06 has D3(BJ), and the others have no dispersion. Against 10 measured activation energies of H₂'s reaction with dangling bonds and of the H's loss, with zero-point terms, HSE06 was 0.35 eV off on average (16% of their size). That missed our marks, but beat predicting no change between like cases. The others' mean misses were: HISS 0.36 eV (17%), r²SCAN 0.39 eV (18%). At the Si and Ge of a channel, its barriers counted from H₂ in the gas were on average 0.33 eV too low (21%), and its energies to free an H atom 0.48 eV too high (18%). Some of the measured barriers count from H₂ dissolved in the oxide, which could move that first error by 0.1 eV (6%) either way. Those are all in Si, SiGe, SiC or SiO₂, and no other material's, passivant's or step's energy was checked."}], "members": [{"member": "H that leaves", "note": "The step is H in the O vacancy → the vacancy + H on a nearby anion, in a cell of charge +1. In r²SCAN another route's end, with the products placed otherwise, lies 0.84 eV under this one's, so the barrier from there is that much higher.", "HSE06": 2.22, "HISS": 2.47, "r²SCAN": 2.22}, {"member": "H₂", "note": "The step is the O vacancy + H₂ → 2 H on its cations.", "HSE06": 0.89, "HISS": 0.98, "r²SCAN": 0.77, "RPBE": 0.74}], "agreement": {"margin": 0.05, "all methods": {"on_each_member's_sign": {"agree": 2, "disagree": 0}, "on_each_pair's_order": {"agree": 1, "disagree": 0}}, "HISS against HSE06": {"on_each_member's_sign": {"agree": 2, "disagree": 0}, "on_each_pair's_order": {"agree": 1, "disagree": 0}, "mean_difference": 0.17, "mean_absolute_difference_as_percent_of_the_mean_size": 10.9, "mean_absolute_difference_in_changes_between_members_as_percent_of_their_mean_size": 12.0}, "r²SCAN against HSE06": {"on_each_member's_sign": {"agree": 2, "disagree": 0}, "on_each_pair's_order": {"agree": 1, "disagree": 0}, "mean_difference": -0.06, "mean_absolute_difference_as_percent_of_the_mean_size": 3.9, "mean_absolute_difference_in_changes_between_members_as_percent_of_their_mean_size": 9.0}}}, {"quantity": "the reverse barrier, in eV", "methods_and_checks": [{"for": ["H that leaves"], "about": "Plane-wave PAW DFT, with waves that fade out about a cutoff of 510 eV and end at 561, the one k-point (¼, ¼, ¼) and 0.01 eV of Gaussian smearing. A learned potential proposed each route, and r²SCAN and HSE06 each relaxed its ends and its elastic band, unless a member's note says otherwise. The other hybrids are single points on HSE06's path, and the other functionals on r²SCAN's. Each member has its own lowest route, so the partner atoms can differ, as well as what the series changes. A route has a start and an end. Each is this route's own local minimum, with the reactants or the products side by side, and their lowest form can lie well under it. In this stack r²SCAN has rVV10 and HSE06 has D3(BJ), and the others have no dispersion. Against 10 measured activation energies of H₂'s reaction with dangling bonds and of the H's loss, with zero-point terms, HSE06 was 0.35 eV off on average (16% of their size). That missed our marks, but beat predicting no change between like cases. The others' mean misses were: HISS 0.36 eV (17%), r²SCAN 0.39 eV (18%). At the Si and Ge of a channel, its barriers counted from H₂ in the gas were on average 0.33 eV too low (21%), and its energies to free an H atom 0.48 eV too high (18%). Some of the measured barriers count from H₂ dissolved in the oxide, which could move that first error by 0.1 eV (6%) either way. Those are all in Si, SiGe, SiC or SiO₂, and no other material's, passivant's or step's energy was checked."}, {"for": ["H₂"], "about": "Plane-wave PAW DFT, with waves that fade out about a cutoff of 510 eV and end at 561, the one k-point (¼, ¼, ¼) and 0.01 eV of Gaussian smearing. A learned potential proposed each route, and r²SCAN and HSE06 each relaxed its ends and its elastic band, unless a member's note says otherwise. The other hybrids are single points on HSE06's path, and the other functionals on r²SCAN's. Each member has its own lowest route, so the partner atoms can differ, as well as what the series changes. A route has a start and an end. Each is this route's own local minimum, with the reactants or the products side by side, and their lowest form can lie well under it. A site alone was relaxed once from the clean stack's structure, with no search for lower forms. In this stack r²SCAN has rVV10 and HSE06 has D3(BJ), and the others have no dispersion. Against 10 measured activation energies of H₂'s reaction with dangling bonds and of the H's loss, with zero-point terms, HSE06 was 0.35 eV off on average (16% of their size). That missed our marks, but beat predicting no change between like cases. The others' mean misses were: HISS 0.36 eV (17%), r²SCAN 0.39 eV (18%). At the Si and Ge of a channel, its barriers counted from H₂ in the gas were on average 0.33 eV too low (21%), and its energies to free an H atom 0.48 eV too high (18%). Some of the measured barriers count from H₂ dissolved in the oxide, which could move that first error by 0.1 eV (6%) either way. Those are all in Si, SiGe, SiC or SiO₂, and no other material's, passivant's or step's energy was checked."}], "members": [{"member": "H that leaves", "note": "The step is H in the O vacancy → the vacancy + H on a nearby anion, in a cell of charge +1. In r²SCAN another route's end, with the products placed otherwise, lies 0.84 eV under this one's, so the barrier from there is that much higher.", "HSE06": 0.51, "HISS": 0.58, "r²SCAN": 0.37}, {"member": "H₂", "note": "The step is the O vacancy + H₂ → 2 H on its cations.", "HSE06": 1.64, "HISS": 1.88, "r²SCAN": 1.57, "RPBE": 1.36}], "agreement": {"margin": 0.05, "all methods": {"on_each_member's_sign": {"agree": 2, "disagree": 0}, "on_each_pair's_order": {"agree": 1, "disagree": 0}}, "HISS against HSE06": {"on_each_member's_sign": {"agree": 2, "disagree": 0}, "on_each_pair's_order": {"agree": 1, "disagree": 0}, "mean_difference": 0.155, "mean_absolute_difference_as_percent_of_the_mean_size": 14.4, "mean_absolute_difference_in_changes_between_members_as_percent_of_their_mean_size": 15.0}, "r²SCAN against HSE06": {"on_each_member's_sign": {"agree": 2, "disagree": 0}, "on_each_pair's_order": {"agree": 1, "disagree": 0}, "mean_difference": -0.105, "mean_absolute_difference_as_percent_of_the_mean_size": 9.8, "mean_absolute_difference_in_changes_between_members_as_percent_of_their_mean_size": 6.2}}}, {"quantity": "the reaction energy, in eV", "methods_and_checks": [{"for": ["H that leaves"], "about": "Plane-wave PAW DFT, with waves that fade out about a cutoff of 510 eV and end at 561, the one k-point (¼, ¼, ¼) and 0.01 eV of Gaussian smearing. A learned potential proposed each route, and r²SCAN and HSE06 each relaxed its ends and its elastic band, unless a member's note says otherwise. The other hybrids are single points on HSE06's path, and the other functionals on r²SCAN's. Each member has its own lowest route, so the partner atoms can differ, as well as what the series changes. A route has a start and an end. Each is this route's own local minimum, with the reactants or the products side by side, and their lowest form can lie well under it. In this stack r²SCAN has rVV10 and HSE06 has D3(BJ), and the others have no dispersion. Against 10 measured activation energies of H₂'s reaction with dangling bonds and of the H's loss, with zero-point terms, HSE06 was 0.35 eV off on average (16% of their size). That missed our marks, but beat predicting no change between like cases. The others' mean misses were: HISS 0.36 eV (17%), r²SCAN 0.39 eV (18%). At the Si and Ge of a channel, its barriers counted from H₂ in the gas were on average 0.33 eV too low (21%), and its energies to free an H atom 0.48 eV too high (18%). Some of the measured barriers count from H₂ dissolved in the oxide, which could move that first error by 0.1 eV (6%) either way. Those are all in Si, SiGe, SiC or SiO₂, and no other material's, passivant's or step's energy was checked."}, {"for": ["H₂"], "about": "Plane-wave PAW DFT, with waves that fade out about a cutoff of 510 eV and end at 561, the one k-point (¼, ¼, ¼) and 0.01 eV of Gaussian smearing. A learned potential proposed each route, and r²SCAN and HSE06 each relaxed its ends and its elastic band, unless a member's note says otherwise. The other hybrids are single points on HSE06's path, and the other functionals on r²SCAN's. Each member has its own lowest route, so the partner atoms can differ, as well as what the series changes. A route has a start and an end. Each is this route's own local minimum, with the reactants or the products side by side, and their lowest form can lie well under it. A site alone was relaxed once from the clean stack's structure, with no search for lower forms. In this stack r²SCAN has rVV10 and HSE06 has D3(BJ), and the others have no dispersion. Against 10 measured activation energies of H₂'s reaction with dangling bonds and of the H's loss, with zero-point terms, HSE06 was 0.35 eV off on average (16% of their size). That missed our marks, but beat predicting no change between like cases. The others' mean misses were: HISS 0.36 eV (17%), r²SCAN 0.39 eV (18%). At the Si and Ge of a channel, its barriers counted from H₂ in the gas were on average 0.33 eV too low (21%), and its energies to free an H atom 0.48 eV too high (18%). Some of the measured barriers count from H₂ dissolved in the oxide, which could move that first error by 0.1 eV (6%) either way. Those are all in Si, SiGe, SiC or SiO₂, and no other material's, passivant's or step's energy was checked."}], "members": [{"member": "H that leaves", "note": "The step is H in the O vacancy → the vacancy + H on a nearby anion, in a cell of charge +1. In r²SCAN another route's end, with the products placed otherwise, lies 0.84 eV under this one's, so the barrier from there is that much higher.", "HSE06": 1.71, "HISS": 1.89, "r²SCAN": 1.85}, {"member": "H₂", "note": "The step is the O vacancy + H₂ → 2 H on its cations.", "HSE06": -0.75, "HISS": -0.91, "r²SCAN": -0.8, "RPBE": -0.62}], "agreement": {"margin": 0.05, "all methods": {"on_each_member's_sign": {"agree": 2, "disagree": 0}, "on_each_pair's_order": {"agree": 1, "disagree": 0}}, "HISS against HSE06": {"on_each_member's_sign": {"agree": 2, "disagree": 0}, "on_each_pair's_order": {"agree": 1, "disagree": 0}, "mean_difference": 0.01, "mean_absolute_difference_as_percent_of_the_mean_size": 13.8, "mean_absolute_difference_in_changes_between_members_as_percent_of_their_mean_size": 13.8}, "r²SCAN against HSE06": {"on_each_member's_sign": {"agree": 2, "disagree": 0}, "on_each_pair's_order": {"agree": 1, "disagree": 0}, "mean_difference": 0.045, "mean_absolute_difference_as_percent_of_the_mean_size": 7.7, "mean_absolute_difference_in_changes_between_members_as_percent_of_their_mean_size": 7.7}}}]}